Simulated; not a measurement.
{"formula": "CdCrO4", "space_group": "Cmcm", "property": "electric field gradients and quadrupole couplings", "method": {"name": "r²SCAN", "program": "dft", "known_error": "In our tests on 74 crystals, 83 quadrupole couplings of various elements lay typically 10% from the measured ones, and within 25% four times in five, though small ones can be far off."}, "notes": ["The gradients are for atoms at rest. Vzz is the tensor's principal value of largest size. A coupling is the size of eQVzz/h, for the isotope's tabulated quadrupole moment Q (Stone, IAEA, INDC(NDS)-0833, 2021). A site's number counts its element's sites in the structure's order.", "The remaining notes are on the crystal's structure and ground state.", "The gap in r²SCAN is typically 20 to 30% too narrow, by our tests."], "caution": "Some of these results are doubtful; see the notes after them.", "values": {"sites": {"Cd": {"Vzz_1e21_V_per_m2": 2.93, "asymmetry": 0.86}, "Cr": {"Vzz_1e21_V_per_m2": -0.75, "asymmetry": 0.25, "isotope": "53Cr", "quadrupole_coupling_size_MHz": 2.73, "highest_NQR_line_MHz": 1.38}, "O1": {"Vzz_1e21_V_per_m2": 3.24, "asymmetry": 0.11, "Vzz_axis": "towards a neighbouring Cr", "isotope": "17O", "quadrupole_coupling_size_MHz": 2.0, "highest_NQR_line_MHz": 0.6}, "O2": {"Vzz_1e21_V_per_m2": 4.53, "asymmetry": 0.59, "Vzz_axis": "towards a neighbouring Cr", "isotope": "17O", "quadrupole_coupling_size_MHz": 2.8, "highest_NQR_line_MHz": 0.794}}}, "structure": {"cell": {"a": 5.678, "b": 8.697, "c": 6.963}, "sites": [["Cd", "4a", 0, 0, 0], ["Cr", "4c", 0, 0.361, 0.25], ["O", "8f", 0, 0.2555, 0.0596], ["O", "8g", 0.2424, 0.4709, 0.25]], "relaxed_in": "r²SCAN", "starting_structure": "a calculated one from the Materials Project"}, "ground_state": {"method": "r²SCAN", "program": "dft", "energy_above_hull_meV_per_atom": 0, "magnetic_order": "none"}, "notes_on_the_results": {"notes": ["By Löwdin's projections, O1's p orbital along the axis of Vzz holds 1.52 electrons, and the two across it 1.61 each on average; O2's p orbital along the axis of Vzz holds 1.55 electrons, and the two across it 1.69 each on average. These counts move charge from anions to cations, so they compare only between sites with like neighbours, and to about 0.03 electron. In our tests an imbalance of under 0.2 electron followed the gradient poorly.", "Where the asymmetry is near 1, Vzz's sign and axis say little."]}, "run_times": {"this_property": ["r²SCAN single point with electric field gradients (12 atoms, 240 k-points): 13 s on 4 vCPUs (AMD EPYC).", "r²SCAN single point (12 atoms, 240 k-points): 14 s on 4 vCPUs (AMD EPYC).", "Together these used 1.8 vCPU-minutes."]}}